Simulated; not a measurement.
{"material": "amorphous La₅₉Lu₃₁Hf₁₀ oxide", "family": "amorphous high-κ oxides", "design": {"base": "La", "second": "Lu", "second_percent": 31, "third": "Hf", "third_percent": 10, "fourth": null, "fourth_percent": 0, "nitrogen": 0}, "nominal_atomic_percent": {"Hf": 3.92, "La": 23.14, "Lu": 12.16, "O": 60.78}, "method": "One cell of this glass, which learned potentials quenched from the melt and DFT then relaxed. One cell's values scatter about the glass's. Springs kept the hot anions from pairing. So fast a quench leaves more disorder than a real glass has, and the composition may really crystallise or unmix. VASP then calculated the cells in r²SCAN+rVV10 at one k-point, without spin. A cell counts as relaxed if no force is over 0.15 eV/Å. A learned potential proposes how the ions follow a strain or a field, and directions in which it slides are pinned. That can leave one cell's modulus a fifth too high. The moduli are Voigt's averages, an upper bound. Neighbours are counted within 1.32 times the cation's usual distance to its three nearest anions, and their means are over the cations. The mean bond length averages each kind of bond's median. The formation energy is from the elements' crystals and molecules, whose runs had their own cutoff and k-meshes, with no correction. The electrons' responses are plain r²SCAN's. The spectrum is of independent electrons on a finer mesh, with the empty bands raised by HSE06's shift. Tauc's line is fitted where α is 30,000 to 200,000 per cm, and no gap is given where it ends well below the cells' lowest transitions. The index is at 633 nm, from ε∞ in a finite field, with that spectrum's dispersion.", "check_against_measurements": {"summary": "Against measurements on dense films and bulk glasses of oxides and oxynitrides, this method's mean error, and its root-mean-square error in a change, were: density 1% low and 5% (45 cases); Young's modulus 18% low and 21% (29 cases); index 1% high and 3% (34 cases); dielectric constant κ 3% low and 37% (76 cases); Tauc gap 13% low and 23% (31 cases, and 1 with no value). Over amorphous materials of all sorts, they were 1% high and 2% for 50 bond lengths, and 1% high and 13% for 53 coordination numbers. No formation energy or thermal conductivity was compared.", "properties": {"density": {"bar": "met", "least_change_taken_as_resolved": "12%"}, "Young's modulus": {"bar": "missed, with an error in a change of 21% (23% among films), against a bar of 11% and 64% for predicting no change", "least_change_taken_as_resolved": "26%"}, "refractive index": {"bar": "missed, with an error in a change of 4.1% among films, against a bar of 3.5% and 19% for predicting no change", "least_change_taken_as_resolved": "7%"}, "dielectric constant κ": {"bar": "missed, with an error in a change of 37% (45% among films), against a bar of 15% and 90% for predicting no change", "least_change_taken_as_resolved": "57%"}, "Tauc gap": {"bar": "missed, with an error in a change of 23%, against a bar of 9% and 39% for predicting no change", "least_change_taken_as_resolved": "26%"}, "mean bond length": {"bar": "missed, with an error in a change of 2.7% among films, against a bar of 2% and 22% for predicting no change", "least_change_taken_as_resolved": "4%"}, "mean coordination number": {"bar": "missed, with an error in a change of 13% (15% among films), against a bar of 10% and 69% for predicting no change", "least_change_taken_as_resolved": "17%"}}}, "known_limit": "In the comparison with measurements, five of nine films with much La or Zr had a calculated κ of 1.6 to 1.8 times the measured one, though two of LaLuO₃ had a third too little. So a rise in κ that comes from adding either may not be real.", "atoms_in_the_cell": {"Hf": 4, "La": 24, "Lu": 12, "O": 62}, "density_g_per_cm3": 7.224, "youngs_modulus_gpa": 88.012, "mean_coordination": 6.15, "mean_bond_length_angstrom": 2.35, "formation_energy_ev_per_atom": -3.662, "static_dielectric_constant": 21.022, "refractive_index": 2.051, "tauc_gap_ev": 5.005, "bulk_modulus_gpa": 83.609, "shear_modulus_gpa": 33.223, "electronic_dielectric_constant": 4.071, "hse06_gap_between_levels_at_gamma_ev": 4.451, "failures": [], "structure_from_the_learned_potential": {"cubic_cell_side_angstrom": 11.826, "positions_angstrom": {"Hf": [[9.133, 0.27, 9.217], [9.607, 6.418, 0.699], [4.367, 10.056, 1.76], [6.198, 7.98, 11.798]], "La": [[6.995, 0.156, 0.343], [6.037, 7.643, 6.966], [7.951, 1.829, 3.486], [5.317, 3.943, 5.915], [4.965, 10.484, 9.518], [10.601, 4.279, 3.304], [9.638, 8.888, 6.465], [1.708, 2.297, 4.585], [3.815, 5.414, 10.197], [5.886, 2.463, 9.441], [8.547, 3.786, 6.456], [7.247, 9.853, 3.544], [2.646, 6.212, 5.61], [11.32, 6.049, 7.186], [10.66, 0.276, 0.398], [9.877, 8.912, 9.981], [7.733, 5.925, 9.534], [7.869, 6.25, 3.837], [2.451, 4.892, 2.022], [10.743, 0.793, 6.23], [2.015, 3.289, 8.134], [0.292, 7.949, 3.151], [2.975, 1.849, 11.734], [3.346, 10.206, 5.791]], "Lu": [[1.329, 11.357, 9.242], [10.278, 11.071, 3.417], [0.417, 5.627, 11.151], [4.491, 1.098, 3.165], [4.704, 7.178, 3.049], [2.177, 8.364, 0.113], [8.923, 3.382, 0.422], [1.531, 11.516, 2.387], [6.711, 0.412, 6.514], [10.183, 3.467, 9.464], [6.066, 4.323, 0.794], [1.845, 8.186, 8.419]], "O": [[8.654, 11.399, 2.108], [10.946, 7.488, 11.416], [11.162, 11.358, 9.945], [7.573, 8.299, 5.315], [8.112, 5.115, 1.509], [5.695, 10.009, 0.111], [9.83, 2.505, 4.954], [2.033, 7.008, 10.277], [0.961, 0.888, 0.74], [8.324, 11.658, 5.048], [9.635, 5.59, 5.283], [5.777, 1.506, 4.801], [5.091, 0.627, 10.701], [0.801, 1.914, 6.737], [8.2, 7.592, 11.434], [9.999, 6.817, 2.628], [5.909, 11.449, 2.425], [9.453, 4.918, 8.175], [9.493, 1.809, 10.777], [5.217, 6.389, 5.021], [9.65, 1.928, 8.015], [7.02, 2.384, 1.344], [9.622, 5.073, 10.847], [6.625, 5.487, 7.409], [2.313, 1.346, 9.504], [2.126, 4.353, 11.522], [0.514, 7.28, 5.385], [7.177, 0.262, 8.753], [5.808, 6.061, 11.296], [3.131, 2.605, 2.572], [4.277, 3.919, 8.465], [2.649, 6.912, 3.44], [6.684, 7.938, 2.116], [4.783, 5.246, 2.191], [8.491, 7.913, 8.276], [11.473, 8.11, 8.262], [0.102, 0.414, 4.068], [2.341, 9.589, 1.951], [10.965, 4.791, 1.036], [0.932, 4.354, 3.813], [9.665, 10.873, 7.694], [6.649, 2.45, 7.157], [3.01, 3.755, 5.866], [1.737, 5.973, 7.713], [9.816, 2.294, 2.024], [5.778, 8.313, 9.758], [1.216, 6.791, 1.135], [4.754, 9.365, 3.641], [7.306, 4.063, 4.406], [7.366, 3.737, 10.619], [4.198, 8.065, 0.862], [2.942, 0.132, 4.195], [0.206, 4.319, 9.296], [3.547, 0.033, 1.438], [1.76, 10.312, 7.466], [8.7, 10.9, 10.844], [11.544, 10.361, 1.939], [5.209, 10.768, 7.006], [4.645, 3.474, 11.309], [10.232, 9.274, 4.312], [2.474, 9.781, 10.154], [3.574, 8.099, 6.986]]}}, "structure_relaxed_by_dft": {"cubic_cell_side_angstrom": 11.795, "positions_angstrom": {"Hf": [[9.08, 0.237, 9.174], [9.589, 6.431, 0.72], [4.379, 10.03, 1.771], [6.181, 7.975, 11.757]], "La": [[6.986, 0.169, 0.324], [5.998, 7.673, 6.939], [7.909, 1.824, 3.494], [5.299, 3.952, 5.959], [4.938, 10.47, 9.479], [10.6, 4.263, 3.349], [9.661, 8.795, 6.411], [1.714, 2.277, 4.613], [3.808, 5.416, 10.162], [5.895, 2.466, 9.433], [8.544, 3.748, 6.44], [7.293, 9.813, 3.509], [2.579, 6.177, 5.578], [11.27, 6.015, 7.214], [10.627, 0.226, 0.35], [9.83, 8.87, 9.948], [7.704, 5.926, 9.514], [7.859, 6.225, 3.837], [2.393, 4.879, 2.01], [10.741, 0.736, 6.25], [2.012, 3.272, 8.133], [0.278, 7.98, 3.151], [2.978, 1.836, 11.666], [3.332, 10.155, 5.709]], "Lu": [[1.315, 11.353, 9.146], [10.269, 11.159, 3.387], [0.386, 5.609, 11.096], [4.513, 1.155, 3.107], [4.682, 7.161, 3.053], [2.145, 8.371, 0.118], [8.948, 3.376, 0.471], [1.559, 11.535, 2.362], [6.698, 0.39, 6.495], [10.111, 3.43, 9.461], [6.059, 4.334, 0.809], [1.831, 8.177, 8.378]], "O": [[8.634, 11.346, 2.037], [10.944, 7.527, 11.452], [11.102, 11.361, 9.846], [7.572, 8.249, 5.28], [8.098, 5.122, 1.522], [5.693, 9.991, 0.109], [9.859, 2.467, 4.957], [2.029, 6.989, 10.25], [0.959, 0.852, 0.645], [8.28, 11.664, 5.01], [9.644, 5.566, 5.295], [5.749, 1.517, 4.806], [5.068, 0.63, 10.678], [0.834, 1.811, 6.789], [8.187, 7.576, 11.411], [9.973, 6.831, 2.651], [5.919, 11.414, 2.435], [9.403, 4.894, 8.165], [9.398, 1.762, 10.769], [5.18, 6.347, 5.014], [9.607, 1.891, 7.986], [6.973, 2.379, 1.375], [9.671, 5.089, 10.849], [6.572, 5.507, 7.431], [2.405, 1.32, 9.429], [2.098, 4.32, 11.461], [0.448, 7.366, 5.417], [7.112, 0.234, 8.742], [5.798, 6.057, 11.261], [2.995, 2.561, 2.527], [4.277, 3.895, 8.44], [2.615, 6.965, 3.45], [6.67, 7.909, 2.1], [4.719, 5.211, 2.184], [8.483, 7.872, 8.241], [11.431, 8.068, 8.287], [0.182, 0.424, 4.091], [2.351, 9.579, 1.984], [10.951, 4.781, 1.09], [0.95, 4.409, 3.902], [9.58, 10.806, 7.644], [6.66, 2.443, 7.154], [2.997, 3.727, 5.884], [1.724, 5.939, 7.701], [9.822, 2.211, 2.037], [5.766, 8.298, 9.714], [1.217, 6.768, 1.139], [4.76, 9.338, 3.661], [7.316, 4.036, 4.398], [7.409, 3.737, 10.593], [4.186, 8.061, 0.849], [2.994, 0.156, 4.168], [0.175, 4.281, 9.245], [3.578, 0.04, 1.394], [1.709, 10.277, 7.373], [8.675, 10.835, 10.8], [11.533, 10.36, 1.938], [5.216, 10.667, 6.949], [4.645, 3.479, 11.283], [10.154, 9.348, 4.277], [2.436, 9.767, 10.085], [3.548, 8.061, 6.951]]}}, "run_times": ["melt and quench on the learned potential PET-MAD-S 1.6 (with VASP's single points, to correct its pressure), 6 runs (97 to 102 atoms): 6,726 to 17,999 s each on 4 vCPUs (AMD EPYC, Intel Xeon).", "r²SCAN+rVV10 relaxation in VASP, 6 runs (97 to 102 atoms): 2,692 to 8,545 s each on 16 vCPUs (AMD EPYC, Intel Xeon).", "r²SCAN response to a field in VASP, 3 runs (102 atoms): 5,298 to 7,174 s each on 16 vCPUs (AMD EPYC, Intel Xeon).", "r²SCAN response to a field in VASP (again, by damped steps, as the Born charges had missed their sum rule) (102 atoms): 8,637 s on 16 vCPUs (AMD EPYC).", "r²SCAN+rVV10 force constants in VASP, 3 runs (102 atoms): 1,873 to 5,562 s each on 16 vCPUs (AMD EPYC, Intel Xeon).", "r²SCAN+rVV10 elastic constants in VASP, 5 runs (102 atoms): 3,642 to 8,451 s each on 16 vCPUs (AMD EPYC, Intel Xeon).", "HSE06 levels in VASP, 3 runs (102 atoms): 869 to 1,122 s each on 16 vCPUs (AMD EPYC, Intel Xeon).", "r²SCAN optical spectrum in VASP, 3 runs (102 atoms): 2,520 to 3,374 s each on 16 vCPUs (AMD EPYC, Intel Xeon)."]}